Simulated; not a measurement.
{"formula": "La2CoGa6", "space_group": "Fm-3m", "property": "magnetic ground state among collinear orders", "method": {"name": "r²SCAN", "program": "dft", "known_error": "On metals of V to Ni other than oxides and halides in our tests, it told rightly whether a magnet has a net moment or is an antiferromagnet in 82 of 96, made strong magnets' net moments 14% too large on average, and gave moments to 13 of 22 that have no magnetic order. Its competing phases and elements may have used any of our builds. Put on one zero, their energies agreed within 0.13 meV per atom in nine of ten, but about one magnetic run in fifty ended in another state."}, "notes": ["The moments are spins alone, and a site's is that within a sphere whose radius is about 0.4 of its atom's shortest bond.", "r²SCAN puts the magnetic metals Cr, Fe and Co too low in energy beside many of their compounds, so one that has been made can seem unstable, most of all where that element is among its competing phases.", "Plain r²SCAN's moments in the antiferromagnetic metals that we tested were about right where the measured ones are large, but 1 to 2 μB too high where those are about 2 μB or less. Plain r²SCAN also gives moments, small or large, to many metals that have no magnetic order."], "caution": "Some of these results are doubtful; see the notes after them.", "values": {"magnetic_order": "antiferromagnetic", "kind_of_order_is_decided_in_this_method": false, "net_moment_μB_per_formula_unit": 0.0, "site_moments_μB": {"Co": [0.6, -0.6]}, "list_of_orders": [{"order": "spins opposed in half of the Co–Co pairs at 6.28 Å", "energy_meV_per_magnetic_atom": -6.0}, {"order": "the ground state's order (spins opposed in 2/3 of the Co–Co pairs at 6.28 Å)", "energy_meV_per_magnetic_atom": -5.9}, {"order": "spins opposed in 7/12 of the Co–Co pairs at 6.28 Å", "energy_meV_per_magnetic_atom": -2.4}, {"order": "no moments", "energy_meV_per_magnetic_atom": 0}]}, "structure": {"cell": {"a": 8.884}, "sites": [["La", "8c", 0.25, 0.25, 0.25], ["Co", "4a", 0, 0, 0], ["Ga", "24e", 0.2802, 0, 0]], "relaxed_in": "r²SCAN", "starting_structure": "a calculated one from the Alexandria database"}, "ground_state": {"method": "r²SCAN", "program": "dft", "energy_above_hull_meV_per_atom": 69}, "notes_on_the_results": {"notes": ["By their coarse meshes of k-points, the list's energies can be several meV off.", "The magnetic order is undecided, since the lowest states are too close to rank with confidence. The values are for one of them. Spins are opposed in 2/3 of the Co–Co pairs at 6.28 Å and in none at 8.88 Å. The spins form alternating (100) layers, 4.4 Å apart. Only some starts reach its moments, and DFT often gives such a metal moments that the real one lacks, so this one's may not be real.", "This is the lowest state found from seven collinear starts. The list's distances and energies, per Co, are from rougher runs with fewer k-points, on the structure relaxed from parallel spins. With the full k-points, and relaxed only where that promised a gain, this state lies 2.5 meV per Co below the state without moments. Relaxing this order promised next to no gain, so its structure is the one to which the parallel start relaxed. The order that is lowest in the list has no final run to set against this one, so the pattern of the opposed spins is in doubt."]}}